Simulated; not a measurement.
{"formula": "BaTiO3", "space_group": "P4mm", "property": "a dopant's or impurity's charge states, levels and formation energy", "of": {"defect": "Sc on Ba's site"}, "series": ["Guests on Ba's site in BaTiO3 (P4mm)", "Sc on Ba's site in different crystals"], "results": {"r²SCAN": {"method": {"name": "r²SCAN supercell at one k-point, searched from several starting structures in PBEsol, corrected for its size, and set against HSE06's band edges, with the energies of the states that are stable or nearly so from a larger supercell of 130 atoms", "program": "VASP 6.6.1 for the supercells and the alignment of the band edges, and our DFT code for the host's permittivities, gap in HSE06 and competing phases, with our own scripts for the search, the relaxations and the size correction", "known_error": "As it's run here, 16 levels of single donors were 0.12 eV from measured ones on average, or 39% of their mean depth. It gave no value for 4 more, which may be the harder ones. The tests of the method as it's run here weren't blind: the calculation, and our rules for which values count, were refined after results on those cases had been seen, though nothing was fitted to them. With earlier builds and no larger supercell, a blind test missed our pass mark on 20 donors, whose depths were 0.15 eV from measured ones on average (75% of the mean depth). Formation energies were checked only for 8 interstitial 3d metals in Si, and were 0.43 eV (16%) from measured ones on average, and mostly too low.", "formation_energies": "They are VASP's, all raised by 0.03 eV, which is our DFT code's difference from it on single points at a charge of +1, each with its own elements. That is because VASP's PAW files here are lighter."}, "values": {"host_band_gap_in_HSE06_eV": 3.31, "stable_charges": [1, 0], "further_charges_may_be_stable": true, "transition_levels": [{"charges": "+1/0", "rests_on": "a hydrogen-like model with r²SCAN's band mass", "above_valence_band_eV": 3.31, "below_conduction_band_eV": 0.0, "kind": "shallow donor"}], "formation_energy_with_fermi_level_at_valence_band_top_eV": {"+1": -1.95, "0": 1.35}, "formation_energy_with_fermi_level_in_mid_gap_eV": -0.3, "growth_for_these_energies": {"favours_the_defect": "most", "chemical_potentials_from_elements_at_0_K_eV": {"Sc": -2.96, "Ba": -2.29}, "in_equilibrium_with": ["solid Ba₂Ti₁₃O₂₂ from the Materials Project", "solid Ba₂Ti₆O₁₃ from the Materials Project", "solid Sc₂O₃ from the Materials Project"]}}, "bader_charges": {"method": "Bader's partition of r²SCAN's density in our DFT code, on VASP's structures and spins, in units of e. They are usually much smaller than formal charges.", "by_the_cell's_charge": {"+1": {"guest": 2.08, "atom_that_it_replaces": 1.57, "nearest_neighbours": [{"element": "O", "count": 4, "mean_charge": -1.32, "in_the_perfect_crystal": -1.3}]}}}, "second_code": {"method": "Our DFT code repeated the stable states in r²SCAN as single points on VASP's structures and spins, with its own PAW files and its own energies of the elements. It then searched each for a lower electronic state, with the spin free and the atoms held. The structures, the band edges, any change in a larger supercell and any hydrogen-like estimate are taken from the first calculation, so those aren't checked.", "formation_energy_from_the_elements_in_mid_gap": {"VASP_eV": -0.99, "dft_eV": -0.97, "difference_as_percent": 2.6}, "search_by_charge": {"+1": "It found no state more than 0.05 eV lower."}}}, "HSE06": {"method": {"name": "HSE06 supercell at one k-point, with the atoms relaxed from where r²SCAN left them after a search in PBEsol, and corrected for its size, with r²SCAN's changes of energy in a larger supercell of 130 atoms", "program": "Our DFT code, after the semilocal runs in VASP 6.6.1, with our own scripts for the search, the relaxations and the size correction", "known_error": "As it's run here, 19 levels of single donors were 0.10 eV from measured ones on average, or 32% of their mean depth. It gave no value for 1 more, which may be the harder ones. The tests of the method as it's run here weren't blind: the calculation, and our rules for which values count, were refined after results on those cases had been seen, though nothing was fitted to them. With an earlier build of VASP, no larger supercell and the atoms held, a blind test missed our pass mark on 20 donors, whose depths were 0.13 eV from measured ones on average (59% of the mean depth)."}, "values": {"host_band_gap_eV": 3.35, "stable_charges": [1, 0], "further_charges_may_be_stable": true, "transition_levels": [{"charges": "+1/0", "rests_on": "a hydrogen-like model with r²SCAN's band mass", "above_valence_band_eV": 3.35, "below_conduction_band_eV": 0.0, "kind": "shallow donor"}]}}, "DD-RSH-CAM": {"method": {"name": "DD-RSH-CAM supercell at one k-point, with the atoms relaxed from where r²SCAN left them after a search in PBEsol, and corrected for its size, with r²SCAN's changes of energy in a larger supercell of 130 atoms", "program": "Our DFT code, after the semilocal runs in VASP 6.6.1, with our own scripts for the search, the relaxations and the size correction", "known_error": "As it's run here, 20 levels of single donors were 0.15 eV from measured ones on average, or 50% of their mean depth, and mostly too deep. The tests of the method as it's run here weren't blind: the calculation, and our rules for which values count, were refined after results on those cases had been seen, though nothing was fitted to them. With an earlier build of VASP, no larger supercell and the atoms held, a blind test missed our pass mark on 17 donors, whose depths were 0.19 eV from measured ones on average (79% of the mean depth)."}, "values": {"host_band_gap_eV": 4.31, "stable_charges": [1, 0], "further_charges_may_be_stable": true, "transition_levels": [{"charges": "+1/0", "above_valence_band_eV": 3.68, "below_conduction_band_eV": 0.64}], "capture_of_a_carrier": {"charge_before": 0, "captures": "hole", "zero_phonon_line_eV": 3.68, "relaxation_energy_eV": 1.16, "mean_phonon_energy_meV": 84, "huang_rhys_factor": 13.7, "classical_barrier_to_nonradiative_capture_eV": 1.38, "emission_peak_if_radiative_eV": 2.52, "emission_width_at_300_K_eV": 0.76}}}}, "agreement": "The functionals r²SCAN, HSE06 and DD-RSH-CAM agree that this defect can turn positive (a donor level), and that it is stable at a charge of +1 and 0. A level counts here however deep it is, and needn't dope the crystal. Further charges may be stable in each. The one level that can be compared is (+1/0): r²SCAN, HSE06 and DD-RSH-CAM put it 100%, 100% and 85% of the way up their gaps, and differ by 15% of the gap. In r²SCAN and HSE06 it is taken as shallow, with a hydrogen-like model's depth. These results aren't independent: the hybrids start from r²SCAN's structures and spins, or from each other's, and try no other charge, and r²SCAN takes HSE06's band edges.", "formation_energy_from_the_elements_in_mid_gap": {"about": "The guest comes from its element at 0 K, and any atom that it replaces returns to its own, so no compound limits their chemical potentials. The Fermi level is in the middle of HSE06's gap, and each method has its own lowest charge there. The elements have r²SCAN's structures and magnetic orders in each method, but for weak moments and moves worth under 0.05 eV, and any change that r²SCAN found in a larger supercell is added in each. Unless it's noted otherwise, the r²SCAN and rev-vdW-DF2 values are VASP's, shifted by our DFT code's difference from it on single points in r²SCAN. The HSE06 value comes from the same code and supercells as its levels, with no dispersion forces. The rev-vdW-DF2 value comes from single points in VASP on r²SCAN's structures and spins, at each charge within 0.5 eV of the lowest in r²SCAN. HSE06's and rev-vdW-DF2's formation energies haven't been checked against measurements. HSE06's value rests on elemental Sc, and a hybrid is poorly suited to a metal with partly filled d bands.", "r²SCAN": {"program": "VASP, shifted towards our DFT code", "charge": 1, "energy_eV": -0.97}, "HSE06": {"program": "our DFT code", "charge": 1, "energy_eV": -1.33, "by_charge_with_fermi_level_at_valence_band_top_eV": {"+1": -3.0}}, "rev-vdW-DF2": {"program": "VASP, shifted towards our DFT code", "charge": 1, "energy_eV": -0.66}, "agreement": {"on_the_sign": "they agree", "spread_eV": 0.67, "spread_as_percent_of_the_mean_size": 68}}, "explaining_quantities": {"about": "These are for the first supercell, and the charges that came out stable, except those whose energy is only an estimate. Each functional relaxes from the last one's structure, and stops once it's predicted to gain under 8 meV more (16 in r²SCAN, after its first step), so distances may be a few hundredths of an Å off its own minimum, or still the last one's. One k-point can split bonds that should be equal, by as much as 6% for a soft centre in a narrow gap, and so a splitting of that size doesn't show a real distortion. A guest's move off its site may be false too. Orbitals are Kohn–Sham ones at the supercell's one k-point, which misses the band edges, and count from that functional's own valence-band top with no correction for the cell's charge, so they aren't transition levels. The nearest atoms needn't all be bonded.", "host_band_edges_on_r²SCAN's_structure_with_the_mean_potentials_aligned": {"r²SCAN": {"valence_band_top_eV": 0.0, "conduction_band_bottom_eV": 2.18}, "HSE06": {"valence_band_top_eV": -0.72, "conduction_band_bottom_eV": 2.58}}, "r²SCAN": {"moments_and_shares": "within VASP's atomic spheres", "nearest_atoms_of_the_replaced_atom_Å": {"O": [2.8, 2.8, 2.81, 2.81, 2.81, 2.81, 2.81, 2.81, 2.91, 2.91, 2.92, 2.92]}, "by_charge": {"+1": {"nearest_atoms_Å": {"O": [2.08, 2.09, 2.1, 2.1, 2.84, 2.91, 2.93, 2.97], "Ti": [3.12, 3.15, 3.15, 3.16]}, "guest_off_its_site_Å": 0.85, "largest_move_of_a_host_atom_Å": 0.21, "the_cell's_moment_μB": 0, "highest_filled_orbital": {"eV": -0.35, "percent_on_the_guest": 0}, "lowest_empty_orbital": {"eV": 2.51, "percent_on_the_guest": 1}}}}, "HSE06": {"moments_and_shares": "Hirshfeld's and Voronoi's, in our DFT code", "nearest_atoms_of_the_replaced_atom_Å": {"O": [2.78, 2.79, 2.79, 2.79, 2.81, 2.81, 2.82, 2.82, 2.93, 2.93, 2.93, 2.94]}, "by_charge": {"+1": {"nearest_atoms_Å": {"O": [2.04, 2.05, 2.07, 2.07, 2.89, 2.96, 2.97, 3.02], "Ti": [3.1, 3.13, 3.13, 3.14]}, "guest_off_its_site_Å": 0.92, "largest_move_of_a_host_atom_Å": 0.2, "the_cell's_moment_μB": 0, "highest_filled_orbital": {"eV": -0.37, "percent_on_the_guest": 0}, "lowest_empty_orbital": {"eV": 3.76, "percent_on_the_guest": 0}}}}, "DD-RSH-CAM": {"moments_and_shares": "Hirshfeld's and Voronoi's, in our DFT code", "nearest_atoms_of_the_replaced_atom_Å": {"O": [2.78, 2.79, 2.79, 2.79, 2.81, 2.81, 2.82, 2.82, 2.93, 2.93, 2.93, 2.94]}, "by_charge": {"+1": {"nearest_atoms_Å": {"O": [2.04, 2.04, 2.06, 2.06, 2.91, 2.98, 2.99, 3.03], "Ti": [3.1, 3.12, 3.12, 3.13]}, "guest_off_its_site_Å": 0.94, "largest_move_of_a_host_atom_Å": 0.2, "the_cell's_moment_μB": 0, "highest_filled_orbital": {"eV": -0.36, "percent_on_the_guest": 0}, "lowest_empty_orbital": {"eV": 4.75, "percent_on_the_guest": 0}}, "0": {"nearest_atoms_Å": {"O": [2.03, 2.05, 2.06, 2.07, 2.86, 2.95, 3.01, 3.05], "Ti": [3.08, 3.11, 3.12, 3.16]}, "guest_off_its_site_Å": 0.91, "largest_move_of_a_host_atom_Å": 0.23, "the_cell's_moment_μB": 1, "moment_on_the_guest_μB": 0.0, "highest_filled_orbital": {"eV": 1.88, "percent_on_the_guest": 0}, "lowest_empty_orbital": {"eV": 4.96, "percent_on_the_guest": 1}}}}}, "structure": {"host": {"relaxed_in": "r²SCAN", "relaxed_by": "our DFT code", "cell": {"a": 3.972, "c": 4.113}, "sites": [["Ba", "1a", 0, 0, 0], ["Ti", "1b", 0.5, 0.5, 0.4818], ["O", "1b", 0.5, 0.5, 0.0394], ["O", "2c", 0.5, 0, 0.5223]], "starting_structure": "a measured one from the Crystallography Open Database"}, "defect_in_r²SCAN": {"supercell_vectors_Å": [[-3.972, -7.944, -4.113], [3.972, -7.944, 4.113], [-7.944, 3.972, 4.113]], "the_16_nearest_atoms_from_the_guest_by_charge_Å": {"+1": [["O", -1.81, 0.02, -1.02], ["O", 0.02, -1.81, -1.03], ["O", 1.85, 0.02, -0.99], ["O", 0.02, 1.86, -0.99], ["O", -1.88, -1.89, 0.98], ["O", 1.95, -1.92, 0.99], ["O", -1.93, 1.98, 1.0], ["O", 1.98, 1.98, 1.0], ["Ti", -2.01, -2.02, -1.28], ["Ti", 2.07, -2.0, -1.28], ["Ti", -2.01, 2.06, -1.27], ["Ti", 2.04, 2.06, -1.26], ["Ba", 0.05, 0.05, -3.37], ["O", -1.97, 0.04, 3.03], ["O", 0.04, -1.97, 3.03], ["O", 0.04, 2.03, 3.01]]}}}, "notes": {"on all the methods": ["By its imaginary polar vibration the perfect crystal would distort at 0 K, and these numbers are for the undistorted form.", "Charges from +1 to −1 were calculated, in a supercell of 60 atoms whose images lie 9.8 Å apart. There, at one mean-value k-point, away from Γ, VASP relaxed 26 defect structures with PBEsol, and then, with r²SCAN, the best at each charge that the defect held. A relaxation stops, often at its first step in the second functional, once it is predicted to gain under 4 meV more in the first or 8 meV in the second (16 after its first step), and that gain is counted. One that runs out of steps may have up to 50 meV left. The size correction (after Kumagai and Oba) uses a static permittivity taken as 21 to over 200 by axis. In our DFT code's perturbation theory with r²SCAN a polar vibration is imaginary, at 130i cm⁻¹, so the crystal has no static permittivity of its own, and that vibration is taken as real and very soft. Of the structures in PBEsol, 12 began from random distortions, at a charge of +1. Where PBEsol left other forms near the best there, the lowest few were relaxed in r²SCAN too. That stage found no clearly lower state that is counted.", "Only the nearest neighbours are listed, so longer bonds may be left out.", "Every value leaves out spin–orbit coupling, which in r²SCAN hardly changes the host's gap.", "The host was relaxed with its symmetry kept. On a coarser k-mesh that both codes took, VASP's gap with the supercell's PAW files differs from our DFT code's in HSE06 by −0.095 eV (−2.9%), and in DD-RSH-CAM by −0.104 eV (−2.4%). The conduction-band bottom is set by our DFT code's gap, so depths below it from VASP's cells would change by as much against VASP's own.", "DD-RSH-CAM's share of exact exchange comes from the electronic permittivity in r²SCAN, and wasn't made self-consistent. Fitted to the screening in the random-phase approximation on r²SCAN's bands, its inverse range is 1.45 Å⁻¹.", "The search can still miss a lower structure. In 91 settled defects of a random sample, twelve further random starting structures at each charge that they held lowered the least energy at some Fermi level by over 0.1 eV in 11, in r²SCAN's first supercell. The median of those falls was 0.4 eV (17% of the gap), and the largest 1.9 eV. Counting unstable charges too, 27 of 424 states fell by over 0.1 eV. This record's values include no such further random structures.", "To scale any error here, 0.1 eV is 3% of this crystal's gap in HSE06. The tests and other runs of ours that the methods' notes cite mostly used earlier builds of the programs."], "on r²SCAN": ["Aligned by the mean electrostatic potential, HSE06's valence-band top lies 0.73 eV below r²SCAN's, and its conduction-band bottom 0.40 eV above r²SCAN's, whose gap is 2.18 eV with the supercell's settings. Unless it is said below, a deep level stays put while those edges move, so its depth changes by that edge's shift.", "With r²SCAN, VASP also relaxed the states that are stable or nearly so in a larger supercell, of 130 atoms whose images lie 12.6 Å apart, and corrected them likewise. That changed their energies by −0.06 eV at +1. The results include those changes, while the structures are the first cell's. Any other charge takes the change of the nearest one that was repeated. Counting from the valence-band top, the first cell alone gave (+1/0) shallow, under 0.01 eV from the conduction-band bottom by a hydrogen-like model.", "The level (+1/0) is shallow: no deeper state of its electron was found by a search that began in PBEsol, and a hydrogen-like model with a calculated band mass of 0.67 free-electron masses binds it by under 0.01 eV.", "At a charge of +1, it has 8 O at 2.08 to 2.97 Å, where Ba had 12 O at 2.79 to 2.93 Å (of which 4 O are now 3.62 Å away), and lies 0.9 Å off the site.", "Where Sc has a partly filled d or f shell, its levels are less sure, since r²SCAN misplaces such a shell. At a charge of −1 the extra electrons spread widely from each of the search's usual starting structures that settled in PBEsol, whose conduction band lies too low. So four distorted starting structures were relaxed again at a k-point where that band lies 0.15 eV higher. None gave a settled structure with those electrons localised in the gap. A DX centre isn't ruled out.", "O₂ is taken as no richer than at 1000 K and 1 bar, and all else is at 0 K. With the Fermi level less than 1.95 eV above the valence-band top its energy is below zero, so it would form until it had pushed the Fermi level back.", "In such a compound of Ti, HSE06's gap may be too wide as well as too narrow, and the levels' depths err with it. The edges' error also passes into the formation energies of charged states, and of those with a shallow or localised carrier.", "The chemical potentials rest on energies at 0 K in r²SCAN, by our DFT code, of the elements, the host and any competing phases, each relaxed within its symmetry and searched for lower magnetic states in small cells. Those phases were picked from lists of known and predicted crystals by earlier calculations and learned potentials' estimates, so one may have been missed. Unmeasured cells that seem to be only the host with a little of the guest weren't counted."], "on HSE06": ["Our DFT code then relaxed the perfect cell and two of the defect's structures in HSE06, on the same lattice. The perfect cell's atoms moved by up to 0.03 Å, which gained 0.16 eV, and the defect's structures were given the same moves beforehand. The valence-band top and the gap of 3.35 eV are HSE06's by our DFT code for the crystal's own cell, whose atoms were relaxed likewise, but on a k-mesh and with its symmetry kept. That widened the gap by 0.04 eV.", "At each structure's end our DFT code searched for a lower electronic state, with the net spin free. The atoms were held in that search, so it can miss a state that is lower only once they have moved. For the states that count it found none more than 0.03 eV lower.", "With r²SCAN, VASP also relaxed the states that are stable or nearly so in a larger supercell, of 130 atoms whose images lie 12.6 Å apart, and corrected them likewise. That changed their energies by −0.06 eV at +1. HSE06 wasn't run in that cell, and its energies at those charges are given the same changes. Any other charge takes the change of the nearest one that was repeated.", "As the Fermi level rises through the gap, the defect's charge goes from +1 to 0. (+1/0) is shallow: no deeper state of its electron was found, and a hydrogen-like model with a calculated band mass of 0.67 free-electron masses binds it by under 0.01 eV. No negative state was found to be stable in the gap.", "Counting from the valence-band top, the study from r²SCAN's energies, in HSE06's gap of 3.31 eV on r²SCAN's structure, has (+1/0) shallow, under 0.01 eV from the conduction-band bottom by a hydrogen-like model.", "At a charge of +1, it has 8 O at 2.04 to 3.02 Å, where Ba had 12 O at 2.78 to 2.94 Å (of which 4 O are now 3.71 Å away), and lies 0.9 Å off the site.", "The defect's own relaxation in HSE06 gained 0.06 eV at +1 and 0.19 eV at 0.", "Where Sc has a partly filled d or f shell, its levels are less sure, since its starting structures and spins come from semilocal functionals, and a hybrid too can misplace such a shell. At a charge of −1 the extra electrons spread widely from each of the search's usual starting structures that settled in PBEsol, whose conduction band lies too low. So four distorted starting structures were relaxed again at a k-point where that band lies 0.15 eV higher. None gave a settled structure with those electrons localised in the gap. A DX centre isn't ruled out.", "A shallow level's depth isn't the hybrid's own, since the model takes the mass and permittivity that the study in r²SCAN used. In such a compound of Ti, HSE06's gap may be too wide as well as too narrow, and the levels' depths err with it."], "on DD-RSH-CAM": ["Our DFT code then relaxed the perfect cell and two of the defect's structures in DD-RSH-CAM, on the same lattice. The perfect cell's atoms moved by up to 0.04 Å, which gained 0.24 eV, and the defect's structures were given the same moves beforehand. The valence-band top and the gap of 4.31 eV are DD-RSH-CAM's by our DFT code for the crystal's own cell, whose atoms were relaxed likewise, but on a k-mesh and with its symmetry kept. That widened the gap by 0.05 eV. DD-RSH-CAM's share of exact exchange falls from 100% at short range to 18% at long range, which is the inverse of the crystal's electronic permittivity, and is half way between at 0.3 Å. Where a band edge is made of d levels whose shell isn't full, DD-RSH-CAM's gap can be far too wide: by 1 to 3 eV in the monoxides from MnO to NiO (Liu et al., 2020, J. Phys.: Condens. Matter 32, 015502). In our tests it is 0.7 eV too wide in TiO₂, whose shell is empty, and in LiCoO₂, whose cobalt has no moment, it is 6.5 eV where HSE06 gives 4.2.", "At each structure's end our DFT code searched for a lower electronic state, with the net spin free. The atoms were held in that search, so it can miss a state that is lower only once they have moved. For the states that count it found none more than 0.03 eV lower.", "With r²SCAN, VASP also relaxed the states that are stable or nearly so in a larger supercell, of 130 atoms whose images lie 12.6 Å apart, and corrected them likewise. That changed their energies by −0.06 eV at +1. DD-RSH-CAM wasn't run in that cell, and its energies at those charges are given the same changes. Any other charge takes the change of the nearest one that was repeated.", "As the Fermi level rises through the gap, the defect's charge goes from +1 to 0. (+1/0) lies 3.68 eV above the valence-band top and 0.64 eV below the conduction-band bottom. No negative state was found to be stable in the gap.", "Counting from the valence-band top, the study from r²SCAN's energies, in HSE06's gap of 3.3 eV, has (+1/0) shallow, under 0.01 eV from the conduction-band bottom by a hydrogen-like model.", "At a charge of +1, it has 7 O at 2.04 to 2.99 Å, where Ba had 12 O at 2.77 to 2.95 Å (of which 5 O are now 3.03 to 3.73 Å away), and lies 0.9 Å off the site. At a charge of 0, with one unpaired electron and 82% of the atoms' spin on one Ti, it has 7 O at 2.03 to 3.01 Å, where Ba had 12 O at 2.77 to 2.95 Å (of which 5 O are now 3.05 to 3.73 Å away), and lies 0.9 Å off the site.", "The defect's own relaxation in DD-RSH-CAM gained 0.07 eV at +1 and 0.62 eV at 0.", "At a charge of 0 the defect can capture a hole from the valence-band top, which frees 3.68 eV. The atoms then move, by 1.6 amu^½ Å in mass-weighted distance, and give 1.16 eV to phonons, so the emission peaks at 2.52 eV. Of that relaxation, 0.32 eV is the correction for the cell's size, mostly for the ions' polarisation beyond it. The motion and its forces are only those within the cell. By the forces that set off that motion, the phonons' mean energy is 84 meV, and so the Huang–Rhys factor is 14. That makes the band 0.73 eV wide at half its height in the cold, and 0.76 eV at 300 K. The two states' parabolas cross 1.4 eV up, which is the classical barrier to capture without light. Any error in DD-RSH-CAM's gap passes into these energies. Stiff modes rule the phonons' mean energy, so the Huang–Rhys factor is a lower bound. This hybrid's light, as it's calculated here, wasn't checked against measurement.", "Where Sc has a partly filled d or f shell, its levels are less sure, since its starting structures and spins come from semilocal functionals, and a hybrid too can misplace such a shell. At a charge of −1 the extra electrons spread widely from each of the search's usual starting structures that settled in PBEsol, whose conduction band lies too low. So four distorted starting structures were relaxed again at a k-point where that band lies 0.15 eV higher. None gave a settled structure with those electrons localised in the gap. A DX centre isn't ruled out."]}, "run_times": ["HSE06 single point, with a search for lower states, in our DFT code (60 atoms): 219 s on 8 vCPUs (AMD EPYC).", "HSE06 relaxation, with a search for lower states, in our DFT code, 3 runs (60 atoms): 163 to 1,148 s each on 8 vCPUs (AMD EPYC, Intel Xeon).", "HSE06 band edges of the host in our DFT code (5 atoms): 8 s on 16 vCPUs (AMD EPYC).", "HSE06 relaxation of the host's own cell in our DFT code (5 atoms): 14 s on 8 vCPUs (AMD EPYC).", "HSE06 band edges of the host in our DFT code (5 atoms): 40 s on 8 vCPUs (Intel Xeon).", "DD-RSH-CAM single point, with a search for lower states, in our DFT code, 2 runs (60 atoms): 329 to 339 s each on 8 vCPUs (AMD EPYC, Intel Xeon).", "DD-RSH-CAM relaxation, with a search for lower states, in our DFT code, 3 runs (60 atoms): 299 to 2,427 s each on 8 vCPUs (AMD EPYC, Intel Xeon).", "DD-RSH-CAM band edges of the host in our DFT code (5 atoms): 9 s on 16 vCPUs (AMD EPYC).", "DD-RSH-CAM relaxation of the host's own cell in our DFT code (5 atoms): 21 s on 8 vCPUs (AMD EPYC).", "DD-RSH-CAM band edges of the host in our DFT code (5 atoms): 21 s on 8 vCPUs (AMD EPYC).", "HSE06 single point of a reference in our DFT code, 2 runs (1 to 2 atoms): 19 to 34 s each on 8 vCPUs (AMD EPYC).", "r²SCAN single point, with a search for lower states, in our DFT code, 2 runs (60 atoms): 29 to 52 s each on 8 vCPUs (AMD EPYC).", "r²SCAN single point of a reference in our DFT code, 2 runs (1 to 2 atoms): 2 to 11 s each on 8 vCPUs (AMD EPYC)."]}